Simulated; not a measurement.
{"formula": "LiC5H3O2N4·2H2O", "space_group": "P1", "property": "relaxed structure and formation energy", "method": {"name": "r²SCAN+rVV10", "program": "dft", "known_error": "On molecular and organic crystals with hydrogen in our tests, none with a Hubbard U, it put 14 formation energies 0.1 eV per atom below their measured enthalpies, and made volumes 5% too small, on average. Its competing phases and elements may have used one too. Put on one zero, their energies agreed within 0.13 meV per atom in nine of ten, but about one magnetic run in fifty ended in another state."}, "notes": ["The hull is built from a list of measured and predicted phases of these elements, in the same method. Most of those were relaxed by a learned potential and then loosely by DFT, which in a few left the potential's cell as it was.", "The formation energy leaves out zero-point energy, which matters with so much hydrogen, and in our tests those of compounds rich in N–H bonds lay 0.06 to 0.19 eV per atom below their measured enthalpies.", "An organic compound can lie far above the hull and still keep, since its bonds change only over high barriers.", "A label such as C1 counts that element's sites, in the structure's order.", "The formation energy is relative to bcc Li, graphite, O₂ molecules, N₂ molecules and H₂ molecules.", "Our list of phases has no other structure of this formula, so none was compared.", "The gap in r²SCAN+rVV10 is typically 20 to 30% too narrow, by our tests."], "structure": {"cell": {"a": 4.434, "b": 5.44, "c": 8.351, "alpha": 105.48, "beta": 103.2, "gamma": 94.7}, "sites": [["Li", "1a", -0.0038, 0.0018, 0.0005], ["C", "1a", 0.1162, 0.6483, 0.5011], ["C", "1a", 0.2314, 0.6192, 0.7643], ["C", "1a", 0.7942, 0.9838, 0.5326], ["C", "1a", 0.93, 0.7681, 0.264], ["C", "1a", 0.9769, 0.822, 0.6062], ["O", "1a", 0.3772, 0.2153, 0.166], ["O", "1a", 0.6456, 0.1468, 0.6044], ["O", "1a", 0.7402, 0.2554, 0.9455], ["O", "1a", 0.8858, 0.7556, 0.1067], ["N", "1a", 0.0528, 0.8007, 0.7713], ["N", "1a", 0.1019, 0.6138, 0.3342], ["N", "1a", 0.2767, 0.5209, 0.6047], ["N", "1a", 0.7877, 0.9469, 0.3617], ["H", "1a", 0.3025, 0.3752, 0.2219], ["H", "1a", 0.3364, 0.5517, 0.8715], ["H", "1a", 0.4111, 0.3791, 0.5733], ["H", "1a", 0.4986, 0.2528, 0.0886], ["H", "1a", 0.6471, 0.0503, 0.2973], ["H", "1a", 0.6917, 0.2129, 0.8187], ["H", "1a", 0.8249, 0.4414, 0.993]], "relaxed_in": "r²SCAN+rVV10", "before_relaxation": {"source": "a measured one from the Crystallography Open Database", "space_group": "P1", "cell": {"a": 4.632, "b": 5.402, "c": 8.39, "alpha": 104.15, "beta": 102.24, "gamma": 93.68}, "sites": [["Li", "1a", 0, 0, 0], ["C", "1a", 0.1186, 0.6513, 0.503], ["C", "1a", 0.2418, 0.6259, 0.7641], ["C", "1a", 0.7972, 0.9839, 0.5325], ["C", "1a", 0.9278, 0.7662, 0.2656], ["C", "1a", 0.9825, 0.8236, 0.6062], ["O", "1a", 0.3617, 0.209, 0.1592], ["O", "1a", 0.6528, 0.1462, 0.603], ["O", "1a", 0.7434, 0.2537, 0.9451], ["O", "1a", 0.8794, 0.7554, 0.1094], ["N", "1a", 0.0622, 0.805, 0.7707], ["N", "1a", 0.0997, 0.6145, 0.3343], ["N", "1a", 0.2832, 0.5275, 0.6067], ["N", "1a", 0.7832, 0.943, 0.3617], ["H", "1a", 0.2969, 0.354, 0.195], ["H", "1a", 0.3314, 0.5721, 0.8579], ["H", "1a", 0.3925, 0.4094, 0.5779], ["H", "1a", 0.4629, 0.251, 0.092], ["H", "1a", 0.6747, 0.0356, 0.3096], ["H", "1a", 0.6939, 0.227, 0.836], ["H", "1a", 0.8199, 0.413, 0.982]]}}, "values": {"formation_energy_eV_per_atom": -0.68, "energy_above_hull_meV_per_atom": 81, "cohesive_energy_eV_per_atom": 4.83, "band_gap_eV": 3.5, "gap_is_direct": false, "least_direct_gap_eV": 3.66, "density_g_per_cm3": 1.73, "volume_Å3_per_atom": 8.89, "magnetic_order": "none", "dimensions_of_bonding": 1, "is_polar": true, "nearest_neighbours_Å": {"O–H": 0.98, "N–H": 1.03, "C–H": 1.08, "C–O": 1.25, "C–N": 1.31, "Li–O": 1.88}, "neighbours": {"Li": "3 O (1 at 1.88, 1 at 1.94 and 1 at 1.97 Å) and 1 N at 2.02 Å [LiO₃N tetrahedron, angles 103 to 125°]", "C1": "2 N at 1.34 and 1.36 Å and 1 C at 1.39 Å", "C2": "1 H at 1.08 Å and 2 N at 1.31 and 1.36 Å (N–C–N 113°)", "C3": "1 O at 1.25 Å, 1 N at 1.38 Å and 1 C at 1.41 Å", "C4": "1 O at 1.26 Å and 2 N at 1.34 and 1.39 Å", "C5": "1 N at 1.38 Å and 2 C at 1.39 and 1.41 Å", "O1 and O3": "2 H at 0.98 to 0.99 Å (107 to 109° apart) and 1 Li at 1.94 to 1.97 Å", "O2": "1 C at 1.25 Å", "O4": "1 C at 1.26 Å and 1 Li at 1.88 Å", "N1": "2 C at 1.31 and 1.38 Å (104° apart) and 1 Li at 2.02 Å", "N2": "2 C at 1.34 Å (114° apart)", "N3 and N4": "1 H at 1.03 Å and 2 C at 1.36 to 1.39 Å (C–N–C 107 to 126°)", "H1": "1 O at 0.99 Å, facing 1 N at 1.81 Å (O–H···N 166°)", "H2": "1 C at 1.08 Å", "H3": "1 N at 1.03 Å, facing 1 O at 1.74 Å (N–H···O 157°)", "H4": "1 O at 0.98 Å, facing 1 O at 1.78 Å (O–H···O 168°)", "H5": "1 N at 1.03 Å, facing 1 O at 1.88 Å (N–H···O 176°)", "H6 and H7": "1 O at 0.99 Å, facing 1 O at 1.68 to 1.69 Å (O–H···O 163 to 175°)"}, "lowest_mixture_of_other_formulas": [{"formula": "NH4CH2O2N", "space_group": "Ibam", "share_of_atoms": 0.556, "formation_energy_eV_per_atom": -0.731, "structure_is_from": "the Materials Project"}, {"formula": "C", "share_of_atoms": 0.158}, {"formula": "Li2CO3", "space_group": "C2/c", "share_of_atoms": 0.143, "formation_energy_eV_per_atom": -2.05, "structure_is_from": "the Materials Project"}, {"formula": "N2", "space_group": "P4_2/mnm", "share_of_atoms": 0.083, "formation_energy_eV_per_atom": -0.047, "structure_is_from": "the Materials Project"}, {"formula": "NH4HCO3", "space_group": "Pccn", "share_of_atoms": 0.059, "formation_energy_eV_per_atom": -0.965, "structure_is_from": "the Materials Project"}], "energy_above_that_mixture_meV_per_atom": 81}, "measured": ["Measured at an unlisted temperature: a = 4.632 Å, b = 5.402 Å, c = 8.390 Å, α = 104.15°, β = 102.24° and γ = 93.68° (Okabe and Tsujita, Acta Crystallographica C, 2000; COD 2011590). The relaxed volume is 5.4% smaller. In the measured cell, the relaxed fractional coordinates put every atom but H within 0.09 Å of its measured place, and every H within 0.23 Å. A measured place of H is often rough, above all where it was found with X-rays, which hardly see H and put it too near the atom that it is bonded to.", "Measured: volume 9.40 Å³/atom (293 K, diffraction)."], "notes_on_the_results": {"notes": ["DFT reaches this structure both by itself and after a learned potential has taken the relaxation's first steps. No distortion of lower symmetry was looked for, except any that an order of spins or orbitals brings, so the crystal may be unstable against one.", "Its volume ends 5% smaller than in the measured structure from which it began. The calculation leaves out thermal and zero-point expansion.", "The strongest bonds, judged by their lengths, form chains, and the shortest contact between those is O–H at 1.68 Å. Between atoms other than H it is O–O at 2.64 Å.", "The relaxed crystal is itself among the listed phases, and the Materials Project or the COD lists a sample in its space group.", "No moments survive from a start with parallel spins.", "The band gap is indirect, from the zone-boundary point k = (0.5, 0, 0) to the zone-boundary point k = (0, 0.5, 0). The least direct gap lies at the zone-boundary point k = (0, 0.5, −0.5). Here k is in the reciprocal axes of the conventional cell."]}, "run_times": {"relaxation_and_ground_state": ["The learned potential PET-MAD, first guess at the structure, which DFT may not use (21 atoms): 18 s on 4 vCPUs (Intel Xeon).", "r²SCAN+rVV10 single point, 2 runs (21 atoms, 60 k-points, spin-polarised): 11 to 13 s each on 16 vCPUs (AMD EPYC).", "r²SCAN+rVV10 relaxation, 5 runs (21 atoms): from 9 s (36 k-points, 4 steps) to 22 s (60 k-points, 14 steps) on 16 vCPUs (AMD EPYC), summing to 71 s.", "r²SCAN+rVV10 single point with band energies, 2 runs (21 atoms, 60 k-points): 9 s (bands at 36 k-points) and 14 s (bands at 196 k-points) on 16 vCPUs (AMD EPYC).", "Together these used 33 vCPU-minutes."]}}